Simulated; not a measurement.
{"formula": "Mg4IrPt2", "space_group": "R-3m", "property": "plasma frequency and Fermi velocity", "method": {"name": "r²SCAN", "program": "The DFT code and BoltzTraP2 26.3.1", "known_error": "In our tests on 28 metals, its plasma frequencies missed the measured ones by 13% in the median and were mostly too high, most of all in the magnets Fe and FeSn, at 1.7 and 2.6 times the measured."}, "notes": ["BoltzTraP2 interpolated the bands from 512 irreducible k-points. The sums over the Fermi surface are at 300 K, without spin–orbit coupling. The plasma frequency is Drude's, unscreened. All electrons are taken to have one mean free path λ, which isn't calculated. Correlations that make electrons heavier are left out."], "structure": {"cell": {"a": 4.452, "c": 20.964}, "sites": [["Mg", "6c", 0, 0, 0.1279], ["Mg", "6c", 0, 0, 0.3817], ["Ir", "3a", 0, 0, 0], ["Pt", "6c", 0, 0, 0.2546]], "relaxed_in": "r²SCAN", "starting_structure": "a calculated one from the Alexandria database"}, "values": {"plasma_frequency_eV": 4.3, "rms_fermi_velocity_1e5_m_per_s": 6.93, "resistivity_times_mean_free_path_1e-16_ohm_m2": 19.4, "lowest_plasma_frequency_eV": 4.23, "highest_plasma_frequency_eV": 4.33, "resistivity_times_mean_free_path_along_best_axis_1e-16_ohm_m2": 19.2, "resistivity_times_mean_free_path_along_worst_axis_1e-16_ohm_m2": 19.4}, "ground_state": {"method": "r²SCAN", "program": "dft", "energy_above_hull_meV_per_atom": 80, "magnetic_order": "none"}, "notes_on_the_results": {"notes": ["The plasma frequency is 4.33 eV in the ab plane and 4.23 along c, with a root mean square of 4.30. On their own k-mesh, these sums have 0.25 states per eV and atom at the Fermi level.", "The resistivity times λ is 19.4 × 10⁻¹⁶ Ω m² in the ab plane and 19.2 along c, with a harmonic mean of 19.4."]}, "run_times": {"this_property": ["r²SCAN single point with band energies, 2 runs (7 atoms, 392 k-points): 16 s (bands at 88 k-points) and 23 s (bands at 213 k-points) on 4 vCPUs (AMD EPYC).", "r²SCAN single point with band energies, 3 runs (7 atoms, 392 k-points): from 8 s to 13 s (both of those: bands at 320 k-points) on 16 vCPUs (AMD EPYC), summing to 30 s.", "BoltzTraP2, band interpolation and Boltzmann transport, 3 runs (7 atoms, 4 bands): from 8 s (88 irreducible k-points) to 9 s (512 irreducible k-points) on 4 vCPUs (AMD EPYC), summing to 26 s.", "Together these used 12 vCPU-minutes."]}}